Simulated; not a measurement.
{"formula": "LaPd2As2", "space_group": "I4/mmm", "property": "relaxed structure and ground state", "method": {"name": "BLYP", "program": "dft", "in_general": "The crystal is relaxed with density functional theory in a plane-wave PAW code, using BLYP, a GGA functional, with spin. DFT starts from a learned potential's guess (PET-MAD or PET-OMat) where that lies near the starting structure, and from the starting structure too where the guess goes far. A few collinear magnetic orders are tried wherever a moment survives, and the relaxation keeps the starting symmetry unless such an order lowers it. All this is at 0 K, for perfectly ordered crystals, without zero-point energy, spin–orbit coupling, a Hubbard U or long-range dispersion forces."}, "structure": {"cell": {"a": 4.467, "c": 10.686}, "sites": [["La", "2a", 0, 0, 0], ["Pd", "4d", 0, 0.5, 0.25], ["As", "4e", 0, 0, 0.3783]], "relaxed_in": "BLYP", "starting_structure": "a calculated one from the Materials Project", "before_relaxation": {"space_group": "I4/mmm", "cell": {"a": 4.33, "c": 10.443}, "sites": [["La", "2a", 0, 0, 0], ["Pd", "4d", 0, 0.5, 0.25], ["As", "4e", 0, 0, 0.3796]]}}, "values": {"volume_Å3_per_atom": 21.32, "density_g_per_cm3": 7.81, "formation_energy_eV_per_atom": -0.791, "band_gap_eV": 0.0, "magnetic_order": "none"}, "notes_on_the_results": {"notes": ["Relaxed LaPd₂As₂: space group I4/mmm, 5 atoms in the primitive cell, 21.32 Å³ per atom, 7.81 g/cm³", "Neighbours: La has 8 As at 3.42 Å and 8 Pd at 3.48 Å [2 more As at 4.04 Å]. Pd has 4 As at 2.62 Å, 4 Pd at 3.16 Å and 4 La at 3.48 Å [PdAs₄ tetrahedron, angles 106 to 117°]. As has 1 As at 2.60 Å, 4 Pd at 2.62 Å and 4 La at 3.42 Å.", "Formation energy: −0.791 eV per atom, from double hcp La (space group P6_3/mmc), fcc Pd (space group Fm-3m, ferromagnetic in BLYP, unlike the real metal) and grey As (space group R-3m).", "Magnetism: no moments. No lower state came from starting with parallel or opposed spins.", "Band gap (BLYP): none, so it is a metal. The density of states at the Fermi level, averaged over about 0.1 eV, is 0.38 per eV per atom."]}, "run_times": {"this_calculation": ["BLYP single point, 9 runs: from 6 s (5 atoms, 288 k-points, light settings) to 22 s (5 atoms, 128 k-points, spin-polarised) on 4 vCPUs (Intel Xeon), summing to 97 s.", "BLYP relaxation (5 atoms, 400 k-points, 6 steps): 16 s on 4 vCPUs (Intel Xeon).", "BLYP single point with band energies (5 atoms, 400 k-points, bands at 184 k-points): 10 s on 4 vCPUs (Intel Xeon).", "Together these used 8.2 vCPU-minutes."]}}